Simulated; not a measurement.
{"formula": "Cs2HfF6", "space_group": "P-3m1", "property": "formation and cohesive energy", "units": {"formation energy": "eV per atom", "cohesive energy": "eV per atom"}, "notes": ["The measured volume is a single paper's, mostly at room temperature, and other papers' can differ from it by 1 or 2%.", "These energies are for 0 K, without zero-point motion, and without spin–orbit coupling unless their method names it.", "The starting structure is a measured one from the Crystallography Open Database, with 9 atoms in the primitive cell.", "A method without structure_from relaxed the crystal itself. Its time sums all of its runs on this crystal, with any search of magnetic orders. A method with structure_from starts from that ground state, whose runs its time leaves out, and so does one with relaxed_again_from, which then relaxes the crystal by its own method. Runs on elements and free atoms, which many crystals share, are mostly left out too. Machines differ, so like runs' times can differ severalfold. K-points are counted before symmetry."], "notes_on_several_methods": [{"methods": ["r²SCAN", "r²SCAN+rVV10", "r²SCAN+rVV10, corrected for spin–orbit coupling", "r²SCAN, corrected for spin–orbit coupling"], "note": "In tests, the formation energies of hafnium's oxides and nitrides differed by up to 0.07 eV per atom between programs that used the same functional."}], "calculated": {"the local density approximation": [{"method": "LDA", "program": "our DFT code", "notes": ["Its PAW files were made for PBE, and in tests two programs' LDA formation energies typically differed by 0.01 eV per atom, and by 0.02 in oxides."], "values": {"formation energy": -3.651}, "volume_above_measured_percent": -10.2, "vCPU_hours": 0.02, "longest_run": "Our DFT code, LDA relaxation (9 atoms, 80 k-points, 6 steps): 7 s on 4 vCPUs (AMD EPYC)"}], "GGAs": [{"method": "BLYP", "program": "our DFT code", "values": {"formation energy": -3.553}, "volume_above_measured_percent": 12.3, "vCPU_hours": 0.041, "longest_run": "Our DFT code, BLYP relaxation (9 atoms, 60 k-points, 9 steps): 14 s on 4 vCPUs (AMD EPYC)"}, {"method": "PBE", "program": "our DFT code", "values": {"formation energy": -3.439}, "volume_above_measured_percent": 7.2, "vCPU_hours": 0.031, "longest_run": "Our DFT code, PBE relaxation (9 atoms, 60 k-points, 7 steps): 7 s on 4 vCPUs (AMD EPYC)"}, {"method": "PBEsol", "program": "our DFT code", "values": {"formation energy": -3.446}, "volume_above_measured_percent": -1.6, "vCPU_hours": 0.03, "longest_run": "Our DFT code, PBEsol relaxation (9 atoms, 60 k-points, 5 steps): 6 s on 4 vCPUs (AMD EPYC)"}, {"method": "revPBE", "program": "our DFT code", "values": {"formation energy": -3.351}, "volume_above_measured_percent": 19.2, "vCPU_hours": 0.043, "longest_run": "Our DFT code, revPBE relaxation (9 atoms, 60 k-points, 10 steps): 12 s on 4 vCPUs (AMD EPYC)"}, {"method": "RPBE", "program": "our DFT code", "values": {"formation energy": -3.366}, "volume_above_measured_percent": 21.1, "vCPU_hours": 0.051, "longest_run": "Our DFT code, RPBE relaxation (9 atoms, 60 k-points, 11 steps): 17 s on 4 vCPUs (AMD EPYC)"}], "GGAs with dispersion forces": [{"method": "BEEF-vdW", "program": "VASP 6.6.1", "values": {"formation energy": -3.606}, "volume_above_measured_percent": 11.4}, {"method": "optB86b-vdW", "program": "VASP 6.6.1", "values": {"formation energy": -3.603}, "volume_above_measured_percent": -1.4}, {"method": "optB88-vdW", "program": "VASP 6.6.1", "values": {"formation energy": -3.674}, "volume_above_measured_percent": -1.3}, {"method": "PBE+D3", "program": "our DFT code", "values": {"formation energy": -3.479}, "volume_above_measured_percent": 2.7, "vCPU_hours": 0.032, "longest_run": "Our DFT code, PBE+D3 relaxation (9 atoms, 60 k-points, 6 steps): 6 s on 4 vCPUs (AMD EPYC)"}, {"method": "rev-vdW-DF2", "program": "VASP 6.6.1", "values": {"formation energy": -3.577}, "volume_above_measured_percent": -0.8}, {"method": "revPBE+D3", "program": "our DFT code", "values": {"formation energy": -3.418}, "volume_above_measured_percent": 8.6, "vCPU_hours": 0.033, "longest_run": "Our DFT code, revPBE+D3 relaxation (9 atoms, 60 k-points, 7 steps): 10 s on 4 vCPUs (AMD EPYC)"}, {"method": "rVV10", "program": "VASP 6.6.1", "values": {"formation energy": -3.601}, "volume_above_measured_percent": -1.9}, {"method": "vdW-DF-cx", "program": "VASP 6.6.1", "values": {"formation energy": -3.542}, "volume_above_measured_percent": 0.2}, {"method": "vdW-DF2", "program": "VASP 6.6.1", "values": {"formation energy": -3.741}, "volume_above_measured_percent": 5.1}, {"method": "vdW-DF3-opt2", "program": "VASP 6.6.1", "values": {"formation energy": -3.603}, "volume_above_measured_percent": -2.4}], "meta-GGAs": [{"method": "LAK", "program": "VASP 6.6.1", "values": {"formation energy": -3.823}, "volume_above_measured_percent": -2.5}, {"method": "MS2", "program": "VASP 6.6.1", "values": {"formation energy": -3.427}, "volume_above_measured_percent": 0.7}, {"method": "revTPSS", "program": "VASP 6.6.1", "notes": ["In our tests this functional took one or more elements, which it isn't run on, to energies that seem too low by over 0.1 eV per atom. A compound could do the same."], "values": {"formation energy": -3.408}, "volume_above_measured_percent": 4.6}, {"method": "r²SCAN", "program": "our DFT code", "values": {"formation energy": -3.718, "cohesive energy": 5.16}, "volume_above_measured_percent": -0.5, "vCPU_hours": 0.052, "longest_run": "Our DFT code, r²SCAN relaxation (9 atoms, 60 k-points, 4 steps): 10 s on 4 vCPUs (AMD EPYC)"}, {"method": "r²SCAN+D3", "program": "our DFT code", "values": {"formation energy": -3.742}, "volume_above_measured_percent": -2.4, "vCPU_hours": 0.06, "longest_run": "Our DFT code, r²SCAN+D3 relaxation (9 atoms, 60 k-points, 5 steps): 11 s on 4 vCPUs (AMD EPYC)"}, {"method": "r²SCAN+D4", "program": "our DFT code", "values": {"formation energy": -3.741}, "volume_above_measured_percent": -1.6, "vCPU_hours": 0.047, "longest_run": "Our DFT code, r²SCAN+D4 relaxation (9 atoms, 36 k-points, 5 steps): 8 s on 4 vCPUs (AMD EPYC)"}, {"method": "r²SCAN+rVV10", "program": "our DFT code", "values": {"formation energy": -3.761, "cohesive energy": 5.27}, "volume_above_measured_percent": -4.4, "vCPU_hours": 0.14, "longest_run": "Our DFT code, r²SCAN+rVV10 relaxation (9 atoms, 60 k-points, 6 steps): 28 s on 4 vCPUs (AMD EPYC)"}, {"method": "r²SCAN-L", "program": "VASP 6.6.1", "notes": ["In our tests this functional took one or more elements, which it isn't run on, to energies that seem too low by over 0.1 eV per atom. A compound could do the same."], "values": {"formation energy": -3.576}, "volume_above_measured_percent": -0.2}, {"method": "SCAN", "program": "VASP 6.6.1", "values": {"formation energy": -3.719}, "volume_above_measured_percent": -2.4}, {"method": "r²SCAN+rVV10, corrected for spin–orbit coupling", "program": "our DFT code", "structure_from": "r²SCAN+rVV10", "spin_orbit_shift_from": {"formation energy": "r²SCAN+rVV10+SOC in our DFT code"}, "values": {"formation energy": -3.76}, "vCPU_hours": 0.036, "longest_run": "Our DFT code, r²SCAN+rVV10+SOC single point with band energies (9 atoms, 48 k-points, bands at 11 k-points): 32 s on 4 vCPUs (Intel Xeon 6975P-C)"}, {"method": "r²SCAN, corrected for spin–orbit coupling", "program": "our DFT code", "structure_from": "r²SCAN", "spin_orbit_shift_from": {"formation energy": "r²SCAN+SOC in our DFT code"}, "values": {"formation energy": -3.717}, "vCPU_hours": 0.023, "longest_run": "Our DFT code, r²SCAN+SOC single point with band energies (9 atoms, 36 k-points, bands at 11 k-points): 21 s on 4 vCPUs (AMD EPYC)"}], "hybrid functionals": [{"method": "B3LYP", "program": "our DFT code", "values": {"formation energy": -3.712}, "volume_above_measured_percent": 7.8, "vCPU_hours": 0.41, "longest_run": "Our DFT code, B3LYP relaxation (9 atoms, 36 k-points, 6 steps): 59 s on 16 vCPUs (AMD EPYC)"}, {"method": "HSE06", "program": "our DFT code", "values": {"formation energy": -3.581}, "volume_above_measured_percent": 4.6, "vCPU_hours": 0.34, "longest_run": "Our DFT code, HSE06 relaxation (9 atoms, 36 k-points, 4 steps): 34 s on 16 vCPUs (AMD EPYC)"}, {"method": "HSE06+D3", "program": "our DFT code", "values": {"formation energy": -3.628}, "volume_above_measured_percent": -1.8, "vCPU_hours": 0.47, "longest_run": "Our DFT code, HSE06+D3 relaxation (9 atoms, 36 k-points, 5 steps): 45 s on 16 vCPUs (AMD EPYC)"}, {"method": "HSEsol", "program": "our DFT code", "values": {"formation energy": -3.599}, "volume_above_measured_percent": -2.2, "vCPU_hours": 0.44, "longest_run": "Our DFT code, HSEsol relaxation (9 atoms, 36 k-points, 4 steps): 52 s on 16 vCPUs (AMD EPYC)"}, {"method": "PBE0", "program": "our DFT code", "values": {"formation energy": -3.595}, "volume_above_measured_percent": 4.4, "vCPU_hours": 0.8, "longest_run": "Our DFT code, PBE0 relaxation (9 atoms, 36 k-points, 4 steps): 2.4 min on 16 vCPUs (Intel Xeon)"}, {"method": "r²SCAN0", "program": "our DFT code", "values": {"formation energy": -3.796}, "volume_above_measured_percent": -1.3, "vCPU_hours": 0.96, "longest_run": "Our DFT code, r²SCAN0 relaxation (9 atoms, 36 k-points, 4 steps): 2.9 min on 16 vCPUs (AMD EPYC)"}, {"method": "r²SCANh", "program": "our DFT code", "values": {"formation energy": -3.75}, "volume_above_measured_percent": -0.8, "vCPU_hours": 0.24, "longest_run": "Our DFT code, r²SCANh relaxation (9 atoms, 36 k-points, 3 steps): 25 s on 16 vCPUs (AMD EPYC)"}, {"method": "HSE06, corrected for spin–orbit coupling", "program": "our DFT code", "structure_from": "HSE06", "spin_orbit_shift_from": {"formation energy": "r²SCAN+SOC in our DFT code"}, "values": {"formation energy": -3.58}, "vCPU_hours": 0.52, "longest_run": "Our DFT code, HSE06+SOC single point with band energies (9 atoms, 36 k-points, bands at 1 k-point): 1.9 min on 16 vCPUs (Intel Xeon)"}]}, "without_a_value": [{"methods": ["AM05 in VASP"], "why": "It ran, and gave no value of this that we count. Its report says: Elemental F couldn't be calculated in AM05, so there is no formation energy."}, {"methods": ["OFR2 in VASP"], "why": "Our set-up doesn't run it."}]}